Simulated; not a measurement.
{"formula": "LaNi", "space_group": "Cmcm", "property": "electron–phonon coupling and superconductivity", "method": {"name": "Harmonic phonons and their coupling to the electrons by linear response in r²SCAN, without spin–orbit coupling, and then the isotropic Eliashberg equations, with an assumed μ* of 0.13, the conventional value (arXiv:cond-mat/9604124), which we take at the phonons' root mean square energy", "program": "dft", "known_error": "In our tests on 39 superconductors it gave 0.3 to 5.5 times the measured transition temperature, and typically 1.3 times, on 20 its λ was typically 1.5 times the value inferred from experiment, and a few metals that hardly superconduct, or don't, got transitions of up to 12 K."}, "notes": ["The mesh of phonons stands for a supercell 11 Å wide. The electrons' smearing of 0.4 eV, with which the phonons were calculated, can hide a weak charge-density wave. For the sums over the Fermi surface, the phonons and their coupling were interpolated onto a much denser mesh.", "In our test, V and two compounds of Ni got three to five times their measured transitions, and other crystals that are rich in V, Cr or Ni may too.", "Our own script gets the gap at 0 K, which is Δ and not 2Δ, from the isotropic transition by Mitrović's fit, the coherence length from that gap, and the penetration depth from λ and the plasma energy, as means over directions for a crystal without defects."], "values": {"electron_phonon_coupling_lambda": 0.74, "lambda_by_the_element_that_moves": {"La": 0.43, "Ni": 0.3}, "three_lowest_branches_share_of_lambda_percent": 49, "most_strongly_coupled_share_of_the_zone_that_gives_half_of_lambda_percent": 43, "superconducting_temperature_K": 2.6, "superconducting_temperature_at_other_mu_star_K": {"0.10": 3.5, "0.16": 1.9}, "superconducting_temperature_anisotropic_K": 2.7, "superconducting_temperature_by_mcmillans_formula_K": 2.8, "superconducting_temperature_by_allen_and_dynes_formula_K": 2.9, "superconducting_gap_meV": 0.41, "gap_spread_percent": 38, "london_penetration_depth_nm": 58, "coherence_length_nm": 140, "sommerfeld_coefficient_with_phonon_enhancement_mJ_per_K2_per_mol_of_formula_units": 6.5, "states_of_both_spins_at_fermi_level_per_eV_per_atom": 0.79, "plasma_energy_eV": 4.5, "root_mean_square_fermi_speed_1e6_m_per_s": 0.47, "coupling_weighted_logarithmic_mean_phonon_energy_meV": 8.0, "coupling_weighted_root_mean_square_phonon_energy_meV": 9.5, "lambda_times_mean_square_phonon_energy_meV2": 67, "phonon_energy_below_which_half_of_lambda_lies_meV": 8.2, "highest_phonon_energy_meV": 19}, "measured": ["Measured: Sommerfeld coefficient 2.5 mJ/(K²·mol of atoms)."], "structure": {"cell": {"a": 3.82, "b": 11.038, "c": 4.315}, "sites": [["La", "4c", 0, 0.1327, 0.25], ["Ni", "4c", 0, 0.4273, 0.25]], "relaxed_in": "r²SCAN", "starting_structure": "a calculated one from the Materials Project"}, "ground_state": {"method": "r²SCAN", "program": "dft", "energy_above_hull_meV_per_atom": 0, "magnetic_order": "none"}, "notes_on_the_results": {"notes": ["The anisotropic transition temperature is from equations that let the gap vary over the Fermi surface, and follow the density of states away from the Fermi level. At a quarter of that temperature, the middle 90% of the states at the Fermi level have gaps of 0.35 to 0.51 meV, a spread of 38% of their mean.", "With an eighth of the points on the mesh for the Fermi surface, λ comes out within 1%, and the transition within 0.1 K. The full mesh's density of states is within 3% of the converged one. The phonons' own mesh wasn't refined. The phonons were calculated directly at none of the wavevectors that would double the primitive cell, so an instability there could be missed."]}, "run_times": {"this_property": ["r²SCAN single point (4 atoms, 120 k-points): 6 s on 4 vCPUs (Intel Xeon).", "r²SCAN relaxation (4 atoms, 400 k-points, 6 steps): 28 s on 4 vCPUs (Intel Xeon).", "r²SCAN relaxation (4 atoms, 2,352 k-points, 6 steps): 32 s on 16 vCPUs (Intel Xeon).", "r²SCAN DFPT electron–phonon coupling with its ground state, Boltzmann resistivity and Eliashberg equations (4 atoms, 405 k-points, 15-point q-mesh, 7,680-point fine k- and q-mesh): 74 min on 16 vCPUs (Intel Xeon).", "Together these used 20 vCPU-hours."]}}